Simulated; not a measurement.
{"formula": "Ba4Fe3Se10", "space_group": "P2_1/c", "property": "surface energy and band edges", "of": {"face": "(0 1 0)", "termination": "Se, with half a plane of Fe at 0.10 Å, Se at 0.29 Å, Se at 1.03 Å, Ba at 1.17 Å, Ba at 1.46 Å and Fe at 1.96 Å beneath it as cut"}, "method": {"name": "r²SCAN+rVV10 on a slab", "program": "dft", "known_error": "Magnets with a gap are untested, and on ten faces of other crystals ionisation energies were on average 0.8 eV too low in r²SCAN and 0.4 eV off in HSE06, and up to 1.7 and 1.1 too low."}, "notes": ["The slab was started in the crystal's magnetic order, and no other was tried at the face.", "The band edges are the crystal's own, and leave out the face's states in the gap.", "The moments are sizes, for each element's outermost atoms, however deep those lie. Each is within a sphere whose radius is about 0.4 of its atom's shortest bond, so a change in that bond at the face changes the value by that alone.", "The cut isn't flat, but goes round some atoms.", "The slab's atoms weren't shaken in DFT, so any distortion that orders the orbitals at the face may have been missed. In our tests with a U on six faces whose ions have a choice of orbitals, shaking lowered two surface energies, by 12 and 23%.", "The slab is bare and stoichiometric. A learned potential (PET-OMat) chose its cut and starting positions, from which r²SCAN+rVV10 relaxed it, with its middle held. A reconstruction may have been missed.", "The remaining notes are on the crystal's structure and ground state.", "r²SCAN's large moments can open a gap in a chalcogenide or pnictide of Fe, Co or Ni that is really a metal, as FeSe is, though a real gap may also be over twice as wide.", "r²SCAN+rVV10 can choose the wrong magnetic order, or give one to a crystal that really has none."], "caution": "Some of these results are doubtful; see the notes after them.", "values": {"surface_energy_J_per_m2": 0.6, "ionisation_energy_eV": 4.83, "electron_affinity_eV": 4.31, "gap_at_face_eV": 0.16, "empty_surface_states_below_conduction_bottom_eV": 0.37, "tensile_surface_stress_averaged_over_directions_N_per_m": 0.3, "outer_atoms_move_out_from_slab_middle_A": {"Se": -0.12}, "moment_within_spheres_of_topmost_atoms_μB": {"Fe": 3.34}, "their_moment_within_spheres_in_the_crystal_μB": {"Fe": 3.59}}, "structure": {"cell": {"a": 8.833, "b": 8.793, "c": 12.663, "beta": 112.69}, "sites": [["Ba", "4e", 0.0605, 0.1222, 0.3341], ["Ba", "4e", 0.4695, 0.1543, 0.1537], ["Fe", "2a", 0, 0, 0], ["Fe", "4e", 0.223, 0.7117, 0.5262], ["Se", "4e", 0.0641, 0.222, 0.5889], ["Se", "4e", 0.2174, 0.6065, 0.6993], ["Se", "4e", 0.2255, 0.0109, 0.9081], ["Se", "4e", 0.3243, 0.5219, 0.089], ["Se", "4e", 0.4758, 0.2204, 0.4078]], "relaxed_in": "r²SCAN+rVV10", "starting_structure": "a calculated one from the Materials Project", "slab": {"atoms": 204, "thickness_A": 26.4, "surface_cell": {"a": 12.33, "b": 17.67, "gamma": 108.7}}}, "ground_state": {"method": "r²SCAN+rVV10", "program": "dft", "energy_above_hull_meV_per_atom": 0, "magnetic_order": "antiferromagnetic"}, "notes_on_the_results": {"notes": ["Relaxing moves Se atoms by up to 1.2 Å, so the values are of a face that has rearranged, and may no longer end as it was cut.", "HSE06 wasn't run on this slab, and so gives no band edges, but it gives the crystal a gap of 1.39 eV.", "The cut breaks 13.6 Ba–Se (3.27 to 3.51 Å), 2.9 Fe–Se (2.66 to 2.68 Å) and 1.0 Fe–Fe (2.64 Å) bonds per nm², besides 1.9 Ba–Se (3.97 Å) contacts, for the two new faces together.", "Another cut of this face gives 0.6 J/m²."]}, "run_times": {"this_property": ["The learned potential PET-OMat, first guess at the structure, which DFT may not use (68 atoms): 9 s on 4 vCPUs (Intel Xeon).", "The learned potential PET-OMat, screening and relaxations of candidate slabs, 7 runs: from 7 s (at most 96 atoms) to 6.5 min (at most 137 atoms, 8 faces) on 16 vCPUs (Intel Xeon), summing to 17 min.", "r²SCAN+rVV10 relaxation in a fixed cell, 8 runs (4 k-points, spin-polarised, cell with vacuum): from 6.7 min (136 atoms, 7 steps) to 21 min (204 atoms, 6 steps) on 32 vCPUs (Intel Xeon), summing to 1.9 h.", "r²SCAN+rVV10 relaxation in a fixed cell, 2 runs (4 k-points, spin-polarised, cell with vacuum): 3.2 min (68 atoms, 6 steps) and 16 min (136 atoms, 5 steps) on 16 vCPUs (Intel Xeon).", "r²SCAN+rVV10 single point, 10 runs (spin-polarised): from 1.7 min (68 atoms, 20 k-points) to 26 min (136 atoms, 9 k-points, cell with vacuum) on 16 vCPUs (Intel Xeon), summing to 81 min.", "r²SCAN+rVV10 single point, 4 runs (204 atoms, spin-polarised, cell with vacuum): from 6.4 min (4 k-points) to 27 min (6 k-points) on 32 vCPUs (Intel Xeon), summing to 73 min.", "r²SCAN+rVV10 single point with band energies, 4 runs (204 atoms, bands at 14 k-points, spin-polarised, cell with vacuum): from 40 min (4 k-points) to 80 min (6 k-points) on 32 vCPUs (Intel Xeon), summing to 4.2 h.", "r²SCAN+rVV10 single point with band energies, 3 runs (spin-polarised): from 39 s (68 atoms, 4 k-points, bands at 1 k-point) to 44 min (136 atoms, 9 k-points, bands at 14 k-points, cell with vacuum) on 16 vCPUs, summing to 45 min.", "HSE06 single point with band energies (68 atoms, 4 k-points, bands at 3 k-points, spin-polarised): 4.0 min on 32 vCPUs (AMD EPYC).", "HSE06 single point (68 atoms, 4 k-points, spin-polarised, cell with vacuum): 43 min on 16 vCPUs (Intel Xeon).", "Together these used 291 vCPU-hours.", "These runs were for 5 cuts of its faces together."]}}